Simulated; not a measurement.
{"material": "amorphous AlNbO₄ on monolayer WSe₂", "family": "amorphous insulators on monolayer channels", "design": {"channel": "WSe2", "host": "Nb", "guest": "Al", "share": 0.5, "nitrogen": 0}, "what": "one periodic stack of amorphous AlNbO₄ and monolayer WSe₂, with two interfaces", "formula": "Al21Nb21W12H8O88Se24", "method": "A stack is periodic, with one perfect trigonal prismatic sheet of 12 formula units between the two faces of a film of the insulator. The film was melted and quenched alone by the learned potential PET-MAD, with every mass set to 25 u, and four hydrogens on each face, which extra anions balance (two H₂O in an oxide). Restraints kept it within 21 Å, the anions apart, and each hydrogen on an anion near its face. That potential, with D3's dispersion, laid the sheet on the film and set the stack's height. Then r²SCAN+rVV10 relaxed its atoms for up to about eight steps at Γ, and r²SCAN at one other k-point lined up the sheet and the film's middle by the potentials at their atoms. The insulator's edges are medians over 6 cells of the glass alone, which PET-MAD quenched and r²SCAN relaxed. They are from PBE0 with 1/ε∞ of exact exchange, in one snapshot of PET-MAD's zero-point and 300 K vibrations. The sheet is cut from the 2H crystal, as r²SCAN+rVV10 relaxes that. Its edges are the free sheet's in HSE06, each moved as spin–orbit coupling moves r²SCAN's. The code is our DFT code, but for the crystal, the spin–orbit shifts and the glass's ε∞, which are VASP's.", "check_against_measurements": {"summary": "This method failed its check, against 20 barriers for holes by photoemission on MoS₂ and WS₂ of one or more layers. A change of insulator was 1.31 eV off (root mean square), where 0.5 was allowed and predicting no change gives 1.28. The values were 1.0 eV off, and the worst, one each of TiO₂ and ZnO, 2.5 eV. Three changes of channel on silica were 0.95 eV off, against 0.57. Six conduction edges by internal photoemission were from 0.4 eV too low to 1.4 eV too high. These figures are from before hydrogen was tethered to the anions in the melt. The channel's gap, which the barrier for electrons subtracts, is unchecked, as are the density, the permittivity and the bonds.", "properties": {}}, "caveats": ["The barriers rest on the dipoles of the film's faces, which the potential and the assumed amount of hydrogen set, and the standard errors leave that out. The potential feels no long-range field, and nothing keeps a film unpolarised. So a stack's barriers are for the film's middle, between faces whose own can differ by 2 eV. An insulator that is grown on a sheet may meet it quite differently, and its screening of the sheet's gap isn't included.", "A stack has a gap if r²SCAN gives it over 0.3 eV at its one k-point. The others are averaged in, and the mean is unsound if they are the majority.", "By our own rule, a cell is partly crystallised if its cations' strongest Bragg peak is over half a perfect crystal's. Glassy ones have 0.15 to 0.4 of it, and some lie between.", "The hybrid's gaps of these glasses can miss those of real films by about 2 eV either way. Silica's is 9.9 eV against a measured 8.9 (Afanas'ev and Stesmans, 2000).", "The quick quench leaves defects in some films, such as molecules of water, or silicon with under four anions."], "this_stack": {"electron_barrier_ev": 0.375, "hole_barrier_ev": 3.726, "r2scan_gap_at_one_k_point_ev": 1.513}, "mean_of_all_stacks": {"electron_barrier_ev": 0.143, "hole_barrier_ev": 3.961, "percent_with_a_gap": 93.75}, "partly_crystallised": false, "strongest_bragg_peak_of_the_cations": 0.213, "closest_pair_across_without_hydrogen": {"atoms": "Se–O", "angstrom": 2.94}, "hydrogens_on_no_anion": 0, "oxygens_with_two_or_more_hydrogens": 1, "quench_ps": 14.4, "structure_from_learned_potential": {"lattice_angstrom": [[11.424, 0.0, 0.0], [-5.712, 9.894, 0.0], [0.0, 0.0, 25.576]], "sites_fractional": [["W", 0.154, 0.6477, 0.0657], ["Se", 0.8184, 0.3125, 0.0011], ["Se", 0.8194, 0.313, 0.1306], ["W", 0.3187, 0.9798, 0.0669], ["Se", 0.9863, 0.6468, 0.001], ["Se", 0.9867, 0.6473, 0.1304], ["W", 0.1536, 0.1474, 0.0664], ["Se", 0.8219, 0.8132, 0.0023], ["Se", 0.8205, 0.8141, 0.1316], ["W", 0.3213, 0.4809, 0.0658], ["Se", 0.9864, 0.146, 0.001], ["Se", 0.9869, 0.1477, 0.1312], ["W", 0.4868, 0.8135, 0.0664], ["Se", 0.1537, 0.4804, 0.0007], ["Se", 0.1544, 0.48, 0.1299], ["W", 0.4861, 0.3133, 0.0664], ["Se", 0.1538, 0.9806, 0.0013], ["Se", 0.1534, 0.9816, 0.132], ["W", 0.6541, 0.6468, 0.0665], ["Se", 0.3206, 0.3138, 0.001], ["Se", 0.3201, 0.3146, 0.1313], ["W", 0.8208, 0.9802, 0.0664], ["Se", 0.4887, 0.6481, 0.0012], ["Se", 0.487, 0.6471, 0.1313], ["W", 0.6516, 0.1463, 0.0664], ["Se", 0.321, 0.8148, 0.0011], ["Se", 0.3197, 0.8129, 0.1315], ["W", 0.8195, 0.4798, 0.0659], ["Se", 0.4846, 0.1456, 0.0022], ["Se", 0.4851, 0.1464, 0.1314], ["W", 0.9881, 0.8149, 0.0667], ["Se", 0.6534, 0.4795, 0.001], ["Se", 0.6536, 0.48, 0.1313], ["W", 0.9864, 0.313, 0.0657], ["Se", 0.6536, 0.9807, 0.0017], ["Se", 0.6534, 0.9803, 0.1313], ["O", 0.788, 0.7474, 0.7409], ["Al", 0.3919, 0.7154, 0.516], ["O", 0.0139, 0.6446, 0.6747], ["O", 0.6852, 0.7789, 0.302], ["Nb", 0.4282, 0.2782, 0.7807], ["O", 0.1118, 0.8116, 0.4694], ["Al", 0.3936, 0.7242, 0.7172], ["Nb", 0.1153, 0.4045, 0.4784], ["O", 0.9301, 0.7457, 0.3178], ["O", 0.8273, 0.4523, 0.8882], ["Al", 0.8404, 0.1991, 0.3354], ["Nb", 0.724, 0.5672, 0.7717], ["Nb", 0.7112, 0.5304, 0.4554], ["Nb", 0.632, 0.938, 0.4596], ["O", 0.0117, 0.632, 0.5633], ["O", 0.6984, 0.8396, 0.5774], ["O", 0.9399, 0.3781, 0.3256], ["Al", 0.5382, 0.0576, 0.288], ["Nb", 0.9021, 0.8983, 0.6082], ["O", 0.2986, 0.6334, 0.2506], ["Nb", 0.3334, 0.2709, 0.4429], ["Nb", 0.2853, 0.9086, 0.7954], ["O", 0.7197, 0.1907, 0.3826], ["O", 0.5177, 0.3667, 0.4212], ["O", 0.979, 0.0803, 0.5809], ["Al", 0.2928, 0.025, 0.3154], ["O", 0.5612, 0.7882, 0.6961], ["O", 0.387, 0.3047, 0.2708], ["O", 0.6061, 0.523, 0.5187], ["O", 0.2291, 0.5264, 0.3546], ["O", 0.0182, 0.8859, 0.6539], ["O", 0.4738, 0.631, 0.8552], ["Nb", 0.1375, 0.1943, 0.3149], ["Al", 0.9622, 0.46, 0.5764], ["Al", 0.3221, 0.7889, 0.2758], ["O", 0.2581, 0.8775, 0.627], ["O", 0.9609, 0.1401, 0.336], ["Nb", 0.3563, 0.295, 0.6412], ["O", 0.4819, 0.8749, 0.3079], ["O", 0.6141, 0.3605, 0.8044], ["O", 0.1824, 0.0981, 0.4704], ["Nb", 0.9648, 0.7321, 0.5202], ["O", 0.7078, 0.0692, 0.2956], ["O", 0.6084, 0.2223, 0.2501], ["O", 0.5151, 0.3977, 0.6092], ["Al", 0.6274, 0.9421, 0.5932], ["O", 0.5473, 0.0116, 0.6342], ["O", 0.2741, 0.3943, 0.453], ["O", 0.7191, 0.5012, 0.6945], ["O", 0.9472, 0.3427, 0.528], ["O", 0.9474, 0.3719, 0.7253], ["O", 0.3827, 0.2325, 0.7104], ["O", 0.802, 0.7296, 0.481], ["O", 0.6922, 0.218, 0.6954], ["O", 0.0715, 0.2269, 0.5087], ["O", 0.8215, 0.0582, 0.7503], ["Al", 0.7018, 0.3189, 0.8543], ["Nb", 0.4009, 0.0014, 0.5887], ["Al", 0.6847, 0.2013, 0.623], ["Al", 0.1232, 0.8224, 0.6722], ["O", 0.1626, 0.053, 0.2922], ["O", 0.2901, 0.6562, 0.6649], ["O", 0.8671, 0.5318, 0.7699], ["O", 0.2842, 0.1181, 0.6027], ["O", 0.752, 0.4143, 0.4022], ["O", 0.6451, 0.3327, 0.4919], ["O", 0.3565, 0.6146, 0.7715], ["O", 0.6659, 0.9167, 0.3914], ["Al", 0.5383, 0.3108, 0.2877], ["O", 0.7536, 0.2281, 0.8132], ["Nb", 0.7446, 0.6592, 0.3231], ["Al", 0.4534, 0.7633, 0.8157], ["Nb", 0.1673, 0.1316, 0.543], ["O", 0.8237, 0.3841, 0.6212], ["O", 0.1522, 0.6989, 0.2973], ["O", 0.56, 0.7533, 0.4901], ["Al", 0.0757, 0.7459, 0.3462], ["Al", 0.6542, 0.7385, 0.8554], ["Nb", 0.1556, 0.5037, 0.2941], ["O", 0.72, 0.8523, 0.9058], ["O", 0.1566, 0.3387, 0.2715], ["O", 0.7947, 0.0343, 0.4919], ["O", 0.4731, 0.8779, 0.5538], ["O", 0.7283, 0.6441, 0.8371], ["O", 0.4087, 0.8589, 0.8574], ["Al", 0.5436, 0.3428, 0.546], ["O", 0.3769, 0.267, 0.5172], ["O", 0.2302, 0.3031, 0.5916], ["Nb", 0.8023, 0.211, 0.7475], ["O", 0.6327, 0.8293, 0.8008], ["O", 0.0008, 0.3782, 0.4252], ["O", 0.8266, 0.7213, 0.5757], ["O", 0.011, 0.6198, 0.3897], ["O", 0.4718, 0.1559, 0.3269], ["O", 0.551, 0.2015, 0.5836], ["O", 0.2445, 0.2353, 0.3727], ["Al", 0.6418, 0.8985, 0.3231], ["O", 0.4072, 0.8479, 0.7624], ["O", 0.3866, 0.8306, 0.4561], ["O", 0.1964, 0.8866, 0.7327], ["O", 0.0915, 0.4534, 0.6106], ["O", 0.5259, 0.4952, 0.7625], ["O", 0.4028, 0.1143, 0.4261], ["Nb", 0.7268, 0.8682, 0.7287], ["Al", 0.9025, 0.1637, 0.5413], ["O", 0.5851, 0.2108, 0.899], ["O", 0.9964, 0.4835, 0.2308], ["Nb", 0.6065, 0.2283, 0.4268], ["O", 0.3214, 0.3357, 0.8144], ["O", 0.369, 0.1045, 0.8088], ["Al", 0.9218, 0.4498, 0.3867], ["O", 0.2195, 0.5837, 0.4979], ["O", 0.3889, 0.6084, 0.5697], ["O", 0.7617, 0.119, 0.586], ["Al", 0.4077, 0.5121, 0.8023], ["O", 0.661, 0.4836, 0.2929], ["O", 0.0531, 0.9275, 0.5487], ["O", 0.8174, 0.9389, 0.6646], ["O", 0.155, 0.8142, 0.838], ["O", 0.3548, 0.9603, 0.2641], ["O", 0.8735, 0.5587, 0.4823], ["O", 0.3275, 0.4305, 0.6747], ["O", 0.3316, 0.987, 0.5205], ["O", 0.6987, 0.6251, 0.3914], ["Nb", 0.292, 0.9243, 0.4501], ["Nb", 0.8698, 0.4841, 0.6928], ["Nb", 0.2691, 0.5135, 0.623], ["O", 0.5928, 0.0814, 0.468], ["Al", 0.676, 0.7078, 0.5314], ["O", 0.219, 0.9054, 0.3679], ["H", 0.0468, 0.5277, 0.1993], ["H", 0.3918, 0.3829, 0.2546], ["H", 0.681, 0.2578, 0.2249], ["H", 0.9688, 0.5446, 0.2448], ["H", 0.7392, 0.942, 0.8973], ["H", 0.5104, 0.1277, 0.8867], ["H", 0.896, 0.5291, 0.8698], ["H", 0.3695, 0.8304, 0.8915]]}, "structure_after_r2scan": {"lattice_angstrom": [[11.424, 0.0, 0.0], [-5.712, 9.894, 0.0], [0.0, 0.0, 25.576]], "sites_fractional": [["W", 0.1178, 0.607, 0.0691], ["Se", 0.7833, 0.2733, 0.0039], ["Se", 0.784, 0.2741, 0.1342], ["W", 0.2831, 0.941, 0.0698], ["Se", 0.9506, 0.6082, 0.0041], ["Se", 0.9501, 0.6085, 0.1333], ["W", 0.1172, 0.1074, 0.0696], ["Se", 0.7842, 0.7734, 0.005], ["Se", 0.7839, 0.774, 0.1355], ["W", 0.2852, 0.4412, 0.069], ["Se", 0.9497, 0.1063, 0.0043], ["Se", 0.9508, 0.1077, 0.135], ["W", 0.4511, 0.774, 0.07], ["Se", 0.1175, 0.4404, 0.0036], ["Se", 0.1194, 0.4403, 0.134], ["W", 0.4505, 0.2737, 0.0693], ["Se", 0.1172, 0.9412, 0.0041], ["Se", 0.1176, 0.9419, 0.1355], ["W", 0.6177, 0.6068, 0.0699], ["Se", 0.2841, 0.2737, 0.0039], ["Se", 0.2843, 0.2745, 0.1346], ["W", 0.7835, 0.9402, 0.0699], ["Se", 0.4523, 0.6084, 0.0042], ["Se", 0.4509, 0.6068, 0.1351], ["W", 0.6162, 0.107, 0.0696], ["Se", 0.2848, 0.7748, 0.0044], ["Se", 0.2837, 0.7744, 0.1348], ["W", 0.7831, 0.4402, 0.0689], ["Se", 0.4494, 0.1062, 0.0043], ["Se", 0.4494, 0.1072, 0.1349], ["W", 0.9513, 0.7759, 0.0698], ["Se", 0.6171, 0.4404, 0.0037], ["Se", 0.617, 0.4396, 0.135], ["W", 0.9511, 0.274, 0.0693], ["Se", 0.6172, 0.9409, 0.0046], ["Se", 0.6168, 0.9409, 0.1354], ["O", 0.7991, 0.7581, 0.7412], ["Al", 0.4014, 0.7253, 0.5152], ["O", 0.025, 0.6536, 0.6733], ["O", 0.6998, 0.7923, 0.3008], ["Nb", 0.435, 0.2869, 0.7824], ["O", 0.1255, 0.8277, 0.4676], ["Al", 0.4038, 0.7321, 0.7176], ["Nb", 0.123, 0.4179, 0.4784], ["O", 0.9446, 0.7622, 0.3167], ["O", 0.8209, 0.4515, 0.8905], ["Al", 0.8515, 0.2108, 0.3356], ["Nb", 0.7319, 0.5753, 0.7722], ["Nb", 0.7214, 0.5429, 0.4525], ["Nb", 0.634, 0.947, 0.4586], ["O", 0.0193, 0.6433, 0.5612], ["O", 0.7082, 0.8505, 0.5762], ["O", 0.9454, 0.3884, 0.3249], ["Al", 0.5519, 0.0696, 0.2873], ["Nb", 0.9104, 0.9073, 0.6076], ["O", 0.3133, 0.6478, 0.2496], ["Nb", 0.3428, 0.2861, 0.4419], ["Nb", 0.2953, 0.9172, 0.7933], ["O", 0.7325, 0.2041, 0.3832], ["O", 0.5277, 0.3825, 0.4193], ["O", 0.9853, 0.0888, 0.5791], ["Al", 0.3083, 0.0426, 0.3153], ["O", 0.5705, 0.7928, 0.6958], ["O", 0.4008, 0.312, 0.2719], ["O", 0.6175, 0.5338, 0.5165], ["O", 0.2317, 0.535, 0.3519], ["O", 0.0281, 0.8942, 0.6523], ["O", 0.4921, 0.6504, 0.856], ["Nb", 0.1489, 0.2082, 0.3141], ["Al", 0.9711, 0.4719, 0.576], ["Al", 0.3347, 0.8035, 0.2741], ["O", 0.2659, 0.8841, 0.6229], ["O", 0.9736, 0.1541, 0.3364], ["Nb", 0.3701, 0.3054, 0.641], ["O", 0.4948, 0.8861, 0.3057], ["O", 0.6196, 0.367, 0.8056], ["O", 0.1865, 0.1157, 0.4703], ["Nb", 0.9752, 0.745, 0.5178], ["O", 0.7201, 0.0815, 0.2961], ["O", 0.6208, 0.2323, 0.2492], ["O", 0.5272, 0.4071, 0.6077], ["Al", 0.6378, 0.9545, 0.5914], ["O", 0.5544, 0.0214, 0.6324], ["O", 0.2823, 0.4083, 0.4537], ["O", 0.7297, 0.5163, 0.6942], ["O", 0.9517, 0.3544, 0.5269], ["O", 0.9579, 0.3822, 0.7228], ["O", 0.3963, 0.2486, 0.7109], ["O", 0.8128, 0.7425, 0.4793], ["O", 0.6991, 0.2278, 0.6947], ["O", 0.0791, 0.2414, 0.5095], ["O", 0.8308, 0.0689, 0.7473], ["Al", 0.7032, 0.3171, 0.8551], ["Nb", 0.4097, 0.0142, 0.5868], ["Al", 0.6939, 0.2125, 0.6225], ["Al", 0.1344, 0.8312, 0.6696], ["O", 0.1742, 0.0661, 0.2934], ["O", 0.2983, 0.6637, 0.6656], ["O", 0.8719, 0.5335, 0.7692], ["O", 0.2979, 0.1291, 0.6021], ["O", 0.7611, 0.4276, 0.3998], ["O", 0.6534, 0.3407, 0.4888], ["O", 0.3689, 0.6266, 0.773], ["O", 0.6716, 0.9267, 0.3909], ["Al", 0.5557, 0.3244, 0.2862], ["O", 0.764, 0.2383, 0.8116], ["Nb", 0.7599, 0.6732, 0.3207], ["Al", 0.4674, 0.7784, 0.8159], ["Nb", 0.1745, 0.1429, 0.5427], ["O", 0.8324, 0.3952, 0.6205], ["O", 0.1665, 0.7131, 0.2956], ["O", 0.5681, 0.7612, 0.4887], ["Al", 0.0895, 0.7593, 0.3441], ["Al", 0.6728, 0.7577, 0.8554], ["Nb", 0.1678, 0.5166, 0.2899], ["O", 0.7529, 0.8749, 0.9034], ["O", 0.1692, 0.3496, 0.2693], ["O", 0.7953, 0.048, 0.492], ["O", 0.4876, 0.8927, 0.5504], ["O", 0.7408, 0.657, 0.8362], ["O", 0.4206, 0.8749, 0.8566], ["Al", 0.5537, 0.3527, 0.5438], ["O", 0.3865, 0.2795, 0.5161], ["O", 0.2384, 0.3099, 0.5923], ["Nb", 0.8129, 0.2221, 0.7458], ["O", 0.6467, 0.845, 0.8003], ["O", 0.0101, 0.3912, 0.4246], ["O", 0.8362, 0.7316, 0.5735], ["O", 0.0219, 0.6327, 0.3875], ["O", 0.4918, 0.172, 0.3287], ["O", 0.5631, 0.2129, 0.5813], ["O", 0.256, 0.2521, 0.3724], ["Al", 0.6539, 0.91, 0.3221], ["O", 0.4208, 0.8598, 0.7614], ["O", 0.3942, 0.8362, 0.4543], ["O", 0.2104, 0.8962, 0.7295], ["O", 0.1024, 0.4636, 0.6079], ["O", 0.5367, 0.5076, 0.7635], ["O", 0.4035, 0.1292, 0.4254], ["Nb", 0.7361, 0.8763, 0.7285], ["Al", 0.9099, 0.1763, 0.5405], ["O", 0.5853, 0.1992, 0.8967], ["O", 0.9935, 0.4802, 0.2341], ["Nb", 0.6123, 0.2414, 0.4225], ["O", 0.3329, 0.3497, 0.8162], ["O", 0.3699, 0.1114, 0.8076], ["Al", 0.9325, 0.4628, 0.3854], ["O", 0.2276, 0.5964, 0.4988], ["O", 0.4001, 0.6211, 0.5698], ["O", 0.7724, 0.1309, 0.5868], ["Al", 0.4218, 0.5263, 0.8048], ["O", 0.6796, 0.4969, 0.2914], ["O", 0.0645, 0.9395, 0.5479], ["O", 0.8262, 0.946, 0.6634], ["O", 0.163, 0.8149, 0.8335], ["O", 0.3694, 0.9768, 0.2648], ["O", 0.8853, 0.5725, 0.4788], ["O", 0.342, 0.443, 0.6731], ["O", 0.3433, 0.0012, 0.5182], ["O", 0.7143, 0.6397, 0.3895], ["Nb", 0.3057, 0.9368, 0.448], ["Nb", 0.8792, 0.4954, 0.6926], ["Nb", 0.2798, 0.524, 0.6225], ["O", 0.5843, 0.0842, 0.4616], ["Al", 0.6857, 0.7192, 0.5297], ["O", 0.235, 0.9182, 0.3669], ["H", 0.0084, 0.5459, 0.207], ["H", 0.3955, 0.3738, 0.2477], ["H", 0.6795, 0.2581, 0.2189], ["H", 0.9228, 0.4739, 0.257], ["H", 0.7706, 0.9652, 0.8975], ["H", 0.5303, 0.1068, 0.8861], ["H", 0.8901, 0.5329, 0.8747], ["H", 0.3793, 0.8458, 0.8905]]}, "definitions": "The barrier for holes is the channel's valence edge less the insulator's, and that for electrons is the insulator's conduction edge less the channel's. By our own rule, the glass's valence edge passes over one filled level for every 20 anions, which in oxides usually puts it 0.2 to 0.7 eV under the highest, and with nitrogen can put it further. Its conduction edge passes over up to as many empty levels that are spread over fewer than ten atoms.", "run_times": ["r²SCAN and HSE06 on the channel in our DFT code, 2 runs (3 to 12 atoms): 24 to 45 s each on 16 vCPUs (AMD EPYC, Intel Xeon).", "melt, quench and vibrations of the glass with PET-MAD, 6 runs (108 atoms): 1,263 to 2,820 s each on 4 vCPUs (AMD EPYC, Intel Xeon).", "r²SCAN relaxation of the glass in our DFT code, 6 runs (108 atoms): 169 to 514 s each on 16 vCPUs (AMD EPYC, Intel Xeon).", "levels of the glass in our DFT code, once with HSE06 and twice with dielectric-dependent PBE0, 6 runs (108 atoms): 266 to 486 s each on 16 vCPUs (AMD EPYC, Intel Xeon).", "melt and quench of the film with PET-MAD, 16 runs (138 atoms): 1,612 to 2,773 s each on 4 vCPUs (AMD EPYC).", "relaxation of the sheet on the film with PET-MAD and D3, 16 runs (174 atoms): 408 to 718 s each on 4 vCPUs (AMD EPYC).", "r²SCAN+rVV10 relaxation of the stack in our DFT code, 16 runs (174 atoms): 78 to 182 s each on 16 vCPUs (AMD EPYC)."]}